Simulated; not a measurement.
{"formula": "ZnInGaO4", "crystal": "ordered InGaZnO4", "space_group": "R3m", "property": "how much a point defect lowers the lattice thermal conductivity", "of": {"defect": "Ir on Zn's site", "site": "3a (0, 0, -0.0004)", "charge": 3, "unpaired_electrons": 0, "guest's_distance_from_that_site_in_r²SCAN_Å": 0.17, "masses_amu": {"Ir": 192.2, "Zn": 65.4}, "1e20_per_cm3_as_percent_of_the_atoms": 0.12}, "series": ["Defects on Zn's site in ordered InGaZnO4, at a charge of +3, as scatterers of heat", "Ir on Zn's site in ordered InGaZnO4, at each charge, as a scatterer of heat", "Ir on Zn's site in different crystals, at a charge of +3, as a scatterer of heat"], "method": {"programs": "VASP 6.6.1 for the forces, phono3py 4.13 for three-phonon scattering and the Boltzmann equation, FourPhonon 1.3 for four-phonon scattering, and our own scripts for the sum over the three lowest branches, isotope scattering (by Tamura's formula), relaxations, force constants and T-matrix", "steps": ["The defect's spin and starting structure were taken from a separate search of ours in VASP, among several structures. By that search's energies in r²SCAN, set against HSE06's band edges, this is its stable charge for Fermi levels from 0 to 1.34 eV above the valence-band top, in a gap of 3.03 eV.", "It was relaxed in r²SCAN in supercells of 63 and 175 sites, and from r²SCAN's structure in HSE06 and in PBEsol in 63, each at that method's own lattice constants, in a uniform background charge. Its distances and stretching constants are given for the large supercell in r²SCAN, and for the small one in the other two.", "In each of those, force constants were calculated for the guest and its first neighbours, and for any far-moved or spin-bearing atoms and their neighbours, by moves of ±0.02 Å, with symmetry used for equivalent atoms. In r²SCAN's small supercell that was done for the nearest 15 atoms, out to about the second neighbours, and every method takes the outer ones' part from there. HSE06 and PBEsol take the change from the small supercell to the large one from r²SCAN. Further out, to about 9 Å, the change in the force constants comes from the defect's strain and the pure crystal's third-order constants.", "Each phonon's rate of scattering is the T-matrix's, which holds to all orders for one defect in an endless crystal (after Mingo and others, 2010). It's averaged over the defect's orientations, multiplied by the concentration, and added to the phonon's other rates. A rate that is given for a frequency is a weighted mean over the phonons within about 12% of it, each scaled to it as the fourth power (or within about 20% and as the square, for the pure crystal's). So near a sharp resonance it can be far from the rate at that very frequency. Mass and bonds interfere, so their separate parts don't add up to the whole. A resonance here is a frequency at which one scattering channel's phase shift rises through an odd multiple of π/2, where that channel scatters as strongly as it can. It may be sharp or very broad, and is counted only if the shift goes on by at least 0.1π before it falls back. The shifts are found with the crystal's spectrum smoothed over about 0.2% of its highest frequency, so a resonance that needs a sharper feature of that spectrum, such as a flat band's edge, isn't counted. In 200 tests on coarser grids of frequencies and wavevectors, 96% gave the same result within 3%. In the others the lowest resonance moved by up to 60%, or was found on only one grid.", "The pure crystal was relaxed in each method, at 0 K and with no thermal expansion. HSE06's was relaxed in r²SCAN with the hybrid's change in the forces and stress added, as found in a supercell of 63 atoms.", "Its harmonic force constants come from moving each atom by ±0.02 Å, in r²SCAN in a supercell of 224 atoms. HSE06's and PBEsol's are those, plus the method's own difference from r²SCAN in 63 atoms. Each supercell has one k-point, away from Γ, and a cutoff of 420 eV. The dipoles' long-range part has VASP's Born charges in PBEsol, and the electronic permittivity in r²SCAN from our DFT code. It's multiplied by 1.07 in HSE06 and 0.89 in PBEsol, as fitted to their distant force constants.", "Its third- and fourth-order constants were fitted to the forces in small, randomly shaken supercells, in r²SCAN and in PBEsol. HSE06 has no fit of its own. It takes r²SCAN's, with the third order multiplied by 0.97, the ratio of the two methods' cubic forces in one shaken supercell.", "The conductivity is the lattice's alone, with three-phonon, four-phonon and natural isotope scattering, and is a mean over directions unless one is named. Relaxation times were summed over a mesh of 4,761 wavevectors, except in the three lowest branches, which our own script summed over 6,000 distinct ones that crowd towards Γ. There the three- and four-phonon rates are interpolated, with the three-phonon ones near Γ calculated on meshes two and four times as fine. For longer waves than were calculated, both are taken to fall as the square of the frequency. What the full solution of the Boltzmann equation adds to the relaxation times' result was taken from a mesh of 729 wavevectors, and the tunnelling between branches was added."], "known_error": "This method missed our pass mark against measurements at 300 K. For 11 impurities that give few free carriers, r²SCAN's added thermal resistivity is typically off by a factor of 1.6, either way, where the mark was 1.5. The worst three are off by 2.5 to 3, and the conductivity itself typically by 22%. Of 21 pairs of their samples that differ clearly, 15 are in the right order. A twelfth impurity gave no result. No oxide is in that check. It's much worse for dopants that give free carriers. For five in Si, 3C-SiC and GaN, the measured added resistivity is typically four times r²SCAN's, and can be far more, probably because the carriers' own scattering is left out. So these values aren't those of a crystal with that many free carriers. The change in the force constants is cut off beyond the nearest atoms, in every method alike. Against r²SCAN's own forces for a frozen sound wave, on ten dopants, that put the bonds' part of the scattering off by about 10% in the middle of the acoustic band, and by a typical factor of 1.5 (2.7 at worst) at the lowest frequencies tested, either way. Against published calculations of 12 defects, r²SCAN's added resistivity is within 40% for nine. For three shallow dopants it's about two to four times smaller than theirs, which we haven't explained."}, "results": {"r²SCAN": {"mean_conductivity_at_300_K_without_free_carriers_W_per_m_K": {"pure": 24.6, "1e17 per cm³": 24.6, "1e18 per cm³": 24.4, "1e19 per cm³": 22.9, "1e20 per cm³": 16.7, "1e21 per cm³": 8.83}, "defects_per_cm3_that_lower_it_by": {"a tenth": 1.5e+19, "half": 3.4e+20}, "with_1e20_defects_per_cm3": {"fall_at_300_K_percent": 32, "added_thermal_resistivity_at_300_K_m_K_per_kW": 19, "conductivity_at_300_K_with_part_of_the_scattering_W_per_m_K": {"the change of mass alone": 19.1, "the change of the bonds alone": 17.9}, "other_conductivities_W_per_m_K": {"across c, at 300 K": {"pure": 27.8, "with_defects": 18.2}, "along c, at 300 K": {"pure": 18.2, "with_defects": 13.9}, "at 200 K": {"pure": 43.5, "with_defects": 25.6}, "at 400 K": {"pure": 17.2, "with_defects": 12.7}, "at 600 K": {"pure": 10.6, "with_defects": 8.55}, "with boundaries that limit free paths to 20 nm, at 300 K": {"pure": 5.76, "with_defects": 4.23}, "with boundaries that limit free paths to 100 nm, at 300 K": {"pure": 10.4, "with_defects": 6.53}, "with boundaries that limit free paths to 1000 nm, at 300 K": {"pure": 17.0, "with_defects": 10.3}}, "below_which_half_of_the_heat_is_carried_by_relaxation_times_at_300_K": {"frequency_THz": {"pure": 1.7}, "free_path_nm": {"pure": 180}}, "mean_scattering_rates_of_phonons_at_300_K_per_ns": {"0.5 THz": {"by_the_defects": 0.063, "by_their_mass_alone": 0.021, "by_their_bonds_alone": 0.042, "in_the_pure_crystal": 1.8}, "1 THz": {"by_the_defects": 1.4, "by_their_mass_alone": 0.47, "by_their_bonds_alone": 0.98, "in_the_pure_crystal": 8.0}, "1.5 THz": {"by_the_defects": 11, "by_their_mass_alone": 4.7, "by_their_bonds_alone": 8.5, "in_the_pure_crystal": 21}, "2 THz": {"by_the_defects": 77, "by_their_mass_alone": 55, "by_their_bonds_alone": 58, "in_the_pure_crystal": 37}, "3 THz": {"by_the_defects": 120, "by_their_mass_alone": 43, "by_their_bonds_alone": 96, "in_the_pure_crystal": 130}, "4 THz": {"by_the_defects": 130, "by_their_mass_alone": 44, "by_their_bonds_alone": 120, "in_the_pure_crystal": 170}}}, "lowest_resonance": {"frequency_THz": 2.3}, "the_guest's_neighbours": [{"to": "3 O", "distance_Å": 1.87, "stretching_constant_eV_per_Å2": 23.2}, {"to": "1 O", "distance_Å": 2.0, "stretching_constant_eV_per_Å2": 10.8}, {"to": "1 O", "distance_Å": 2.09, "stretching_constant_eV_per_Å2": 7.2}], "Zn's_neighbours_in_the_pure_crystal": [{"to": "1 O", "distance_Å": 1.97, "stretching_constant_eV_per_Å2": 5.5}, {"to": "3 O", "distance_Å": 2.0, "stretching_constant_eV_per_Å2": 4.9}, {"to": "1 O", "distance_Å": 2.52, "stretching_constant_eV_per_Å2": -0.7}], "principal_stiffnesses_against_moving_that_atom_alone_eV_per_Å2": {"Ir": [34.1, 48.2, 48.2], "Zn in the pure crystal": [10.4, 10.4, 11.0]}}, "HSE06": {"mean_conductivity_at_300_K_without_free_carriers_W_per_m_K": {"pure": 25.5, "1e17 per cm³": 25.5, "1e18 per cm³": 25.3, "1e19 per cm³": 23.7, "1e20 per cm³": 17.4, "1e21 per cm³": 9.26}, "defects_per_cm3_that_lower_it_by": {"a tenth": 1.6e+19, "half": 3.5e+20}, "with_1e20_defects_per_cm3": {"fall_at_300_K_percent": 32, "added_thermal_resistivity_at_300_K_m_K_per_kW": 18, "conductivity_at_300_K_with_part_of_the_scattering_W_per_m_K": {"the change of mass alone": 19.7, "the change of the bonds alone": 18.8}, "other_conductivities_W_per_m_K": {"across c, at 300 K": {"pure": 28.7, "with_defects": 18.9}, "along c, at 300 K": {"pure": 19.1, "with_defects": 14.5}, "at 200 K": {"pure": 44.8, "with_defects": 26.5}, "at 400 K": {"pure": 17.8, "with_defects": 13.1}, "at 600 K": {"pure": 11.0, "with_defects": 8.89}, "with boundaries that limit free paths to 20 nm, at 300 K": {"pure": 5.88, "with_defects": 4.34}, "with boundaries that limit free paths to 100 nm, at 300 K": {"pure": 10.7, "with_defects": 6.73}, "with boundaries that limit free paths to 1000 nm, at 300 K": {"pure": 17.4, "with_defects": 10.6}}, "below_which_half_of_the_heat_is_carried_by_relaxation_times_at_300_K": {"frequency_THz": {"pure": 1.7}, "free_path_nm": {"pure": 180}}, "mean_scattering_rates_of_phonons_at_300_K_per_ns": {"0.5 THz": {"by_the_defects": 0.061, "by_their_mass_alone": 0.02, "by_their_bonds_alone": 0.041, "in_the_pure_crystal": 1.7}, "1 THz": {"by_the_defects": 1.3, "by_their_mass_alone": 0.43, "by_their_bonds_alone": 0.95, "in_the_pure_crystal": 8.2}, "1.5 THz": {"by_the_defects": 10, "by_their_mass_alone": 3.9, "by_their_bonds_alone": 8.0, "in_the_pure_crystal": 20}, "2 THz": {"by_the_defects": 67, "by_their_mass_alone": 40, "by_their_bonds_alone": 52, "in_the_pure_crystal": 35}, "3 THz": {"by_the_defects": 98, "by_their_mass_alone": 39, "by_their_bonds_alone": 80, "in_the_pure_crystal": 120}, "4 THz": {"by_the_defects": 140, "by_their_mass_alone": 46, "by_their_bonds_alone": 110, "in_the_pure_crystal": 170}}}, "lowest_resonance": {"frequency_THz": 2.4}, "the_guest's_neighbours": [{"to": "3 O", "distance_Å": 1.85, "stretching_constant_eV_per_Å2": 25.9}, {"to": "1 O", "distance_Å": 2.0, "stretching_constant_eV_per_Å2": 10.2}, {"to": "1 O", "distance_Å": 2.07, "stretching_constant_eV_per_Å2": 7.7}], "Zn's_neighbours_in_the_pure_crystal": [{"to": "1 O", "distance_Å": 1.98, "stretching_constant_eV_per_Å2": 5.2}, {"to": "3 O", "distance_Å": 2.0, "stretching_constant_eV_per_Å2": 4.9}, {"to": "1 O", "distance_Å": 2.54, "stretching_constant_eV_per_Å2": -0.8}], "principal_stiffnesses_against_moving_that_atom_alone_eV_per_Å2": {"Ir": [35.5, 54.4, 54.5], "Zn in the pure crystal": [10.7, 10.7, 10.9]}}, "PBEsol": {"mean_conductivity_at_300_K_without_free_carriers_W_per_m_K": {"pure": 23.3, "1e17 per cm³": 23.3, "1e18 per cm³": 23.1, "1e19 per cm³": 21.7, "1e20 per cm³": 16.0, "1e21 per cm³": 8.48}, "defects_per_cm3_that_lower_it_by": {"a tenth": 1.6e+19, "half": 3.6e+20}, "with_1e20_defects_per_cm3": {"fall_at_300_K_percent": 31, "added_thermal_resistivity_at_300_K_m_K_per_kW": 19, "conductivity_at_300_K_with_part_of_the_scattering_W_per_m_K": {"the change of mass alone": 18.2, "the change of the bonds alone": 17.2}, "other_conductivities_W_per_m_K": {"across c, at 300 K": {"pure": 26.2, "with_defects": 17.3}, "along c, at 300 K": {"pure": 17.5, "with_defects": 13.5}, "at 200 K": {"pure": 41.0, "with_defects": 24.6}, "at 400 K": {"pure": 16.3, "with_defects": 12.1}, "at 600 K": {"pure": 10.2, "with_defects": 8.26}, "with boundaries that limit free paths to 20 nm, at 300 K": {"pure": 5.48, "with_defects": 4.04}, "with boundaries that limit free paths to 100 nm, at 300 K": {"pure": 9.81, "with_defects": 6.24}, "with boundaries that limit free paths to 1000 nm, at 300 K": {"pure": 16.0, "with_defects": 9.88}}, "below_which_half_of_the_heat_is_carried_by_relaxation_times_at_300_K": {"frequency_THz": {"pure": 1.6}, "free_path_nm": {"pure": 190}}, "mean_scattering_rates_of_phonons_at_300_K_per_ns": {"0.5 THz": {"by_the_defects": 0.068, "by_their_mass_alone": 0.024, "by_their_bonds_alone": 0.045, "in_the_pure_crystal": 1.9}, "1 THz": {"by_the_defects": 1.4, "by_their_mass_alone": 0.53, "by_their_bonds_alone": 1.0, "in_the_pure_crystal": 8.4}, "1.5 THz": {"by_the_defects": 11, "by_their_mass_alone": 5.3, "by_their_bonds_alone": 8.3, "in_the_pure_crystal": 22}, "2 THz": {"by_the_defects": 82, "by_their_mass_alone": 75, "by_their_bonds_alone": 57, "in_the_pure_crystal": 40}, "3 THz": {"by_the_defects": 130, "by_their_mass_alone": 52, "by_their_bonds_alone": 100, "in_the_pure_crystal": 120}, "4 THz": {"by_the_defects": 120, "by_their_mass_alone": 35, "by_their_bonds_alone": 110, "in_the_pure_crystal": 190}}}, "lowest_resonance": {"frequency_THz": 2.3}, "the_guest's_neighbours": [{"to": "3 O", "distance_Å": 1.87, "stretching_constant_eV_per_Å2": 23.0}, {"to": "1 O", "distance_Å": 2.0, "stretching_constant_eV_per_Å2": 9.9}, {"to": "1 O", "distance_Å": 2.06, "stretching_constant_eV_per_Å2": 8.2}], "Zn's_neighbours_in_the_pure_crystal": [{"to": "1 O", "distance_Å": 1.97, "stretching_constant_eV_per_Å2": 5.4}, {"to": "3 O", "distance_Å": 2.0, "stretching_constant_eV_per_Å2": 4.7}, {"to": "1 O", "distance_Å": 2.52, "stretching_constant_eV_per_Å2": -0.7}], "principal_stiffnesses_against_moving_that_atom_alone_eV_per_Å2": {"Ir": [35.1, 47.6, 47.7], "Zn in the pure crystal": [10.0, 10.0, 10.5]}}}, "agreement": "At 300 K, 1e20 of these defects per cm³ lower the mean conductivity by 32% in r²SCAN, 32% in HSE06 and 31% in PBEsol. So the methods agree closely on the added resistivity, whose largest value is 1.07 times the smallest. Beside that of the Zn that it replaces, the guest's mean stiffness is 309% higher in r²SCAN, 346% higher in HSE06 and 328% higher in PBEsol. In every method the changes of mass and of the bonds scatter about equally. The lowest resonance is at 2.3 THz in r²SCAN, 2.4 THz in HSE06 and 2.3 THz in PBEsol.", "structure": {"host": {"cell_in_Å": {"r²SCAN": {"a": 3.317, "c": 25.809}, "HSE06": {"a": 3.313, "c": 25.837}, "PBEsol": {"a": 3.317, "c": 25.791}}, "sites_in_r²SCAN": [["Zn", "3a", 0.0, 0.0, -0.0004], ["In", "3a", 0.0, 0.0, 0.2153], ["Ga", "3a", 0.0, 0.0, 0.4313], ["O", "3a", 0.0, 0.0, 0.0973], ["O", "3a", 0.0, 0.0, 0.3548], ["O", "3a", 0.0, 0.0, 0.507], ["O", "3a", 0.0, 0.0, 0.9232]], "starting_structure": "a calculated one from the Materials Project"}, "the_guest's_place_in_r²SCAN_as_fractions_of_the_cell": [0.0, 0.0, 0.007], "nearby_atoms_in_r²SCAN_in_Å_from_the_guest_with_x_along_a_and_y_in_the_plane_of_a_and_b": [["Ir", 0.0, 0.0, 0.0], ["O", -1.6, -0.92, 0.27], ["O", 0.0, 1.85, 0.27], ["O", 1.6, -0.92, 0.27], ["O", 0.0, 0.0, -2.0], ["O", 0.0, 0.0, 2.09], ["Ga", -1.7, -0.98, 2.5], ["Ga", 0.0, 1.96, 2.5], ["Ga", 1.7, -0.98, 2.5], ["Zn", 1.69, -3.04, -0.23], ["Zn", 1.79, 2.98, -0.23], ["Zn", -1.79, 2.98, -0.23], ["Zn", 3.47, 0.06, -0.23], ["Zn", -3.47, 0.06, -0.23], ["Zn", -1.69, -3.04, -0.23]]}, "notes": {"on all the methods": ["These values are for this defect alone, spread at random, with no clusters or precipitates. The higher concentrations may be far more than the crystal can dissolve.", "A charged defect comes with free carriers or with other defects that balance its charge, and their own scattering is left out, as is any heat that carriers conduct. For a shallow dopant, the free carriers can scatter more than the dopant does.", "The charge's pull on the ions is included only within the supercell. In 16 tests in r²SCAN, carrying it on to 11 Å by Coulomb's law typically raised the added resistivity by about 10% (from −4 to +21%), so it's probably a little low here, unless other charges screen that pull. The rates at the lowest frequencies typically rose by half, and at most nearly threefold, while some others fell. In 56 more tests it moved the lowest resonance by over 10% in about a tenth, and at most by a factor of two.", "In r²SCAN the defect has less symmetry in the small supercell than in the large one. So where HSE06 and PBEsol split neighbours or stiffnesses that are alike in r²SCAN, that's probably their small supercell's doing.", "Spin–orbit coupling is left out.", "In r²SCAN, the added resistivity at 1e20 per cm³ changes by 0.16% without the finest mesh of wavevectors, by relaxation times, and by 2.3% if the second neighbours' own force constants come from the strain alone.", "The real material's atoms are disordered, which scatters phonons strongly. This ordered model conducts much better, so a defect lowers its conductivity by a larger share.", "The pure crystal's own force constants and scattering rates were calculated once beforehand, in 1,491 core-hours, which the runs below leave out.", "VASP prints its BRMIX warning once in a charged cell's first, rough run, since that starts from neutral atoms' density. That one is harmless."]}, "run_times": ["r²SCAN relaxation in VASP (63 atoms): 758 s on 16 vCPUs (Intel Xeon).", "r²SCAN force constants in VASP, 2 runs (63 atoms): 2,888 to 4,307 s each on 16 vCPUs (AMD EPYC).", "the change in the force constants, and the supercell's stability, 4 runs: 2 s each on 4 vCPUs (AMD EPYC, Intel Xeon).", "r²SCAN relaxation in VASP, 2 runs (175 atoms): 1,502 to 2,917 s each on 32 vCPUs (AMD EPYC).", "r²SCAN force constants in VASP, 4 runs (175 atoms): 1,668 to 4,117 s each on 32 vCPUs (AMD EPYC, Intel Xeon).", "the T-matrix, and the Boltzmann equation in phono3py, 3 runs: 206 to 230 s each on 16 vCPUs (AMD EPYC, Intel Xeon).", "the scattering's phase shifts, for any resonances, 3 runs: 51 to 52 s each on 16 vCPUs (AMD EPYC).", "HSE06 relaxation in VASP (63 atoms): 1,113 s on 16 vCPUs (AMD EPYC).", "HSE06 force constants in VASP, 5 runs (63 atoms): 1,681 to 3,279 s each on 16 vCPUs (AMD EPYC, Intel Xeon).", "PBEsol relaxation in VASP (63 atoms): 221 s on 16 vCPUs (AMD EPYC).", "PBEsol force constants in VASP (63 atoms): 1,421 s on 16 vCPUs (AMD EPYC)."]}